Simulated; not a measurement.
{"formula": "MgMoO4", "space_group": "C2/m", "property": "relaxed structure and ground state", "method": {"name": "SCAN", "program": "VASP 6.6.1", "in_general": "The crystal is relaxed with density functional theory in VASP, a plane-wave PAW code, using SCAN, a meta-GGA functional, with spin. DFT starts from a learned potential's guess (PET-MAD or PET-OMat) where that lies near the starting structure, and from the starting structure too where the guess goes far. A few collinear magnetic orders are tried wherever a moment survives, and the relaxation keeps the starting symmetry unless such an order lowers it. All this is at 0 K, for perfectly ordered crystals, without zero-point energy, spin–orbit coupling, a Hubbard U or long-range dispersion forces. VASP gives the energies, forces and stresses, and our own optimiser moves the atoms and the cell, with the stress corrected for the finite cutoff."}, "values": {"volume_Å3_per_atom": 13.23, "density_g_per_cm3": 3.85, "formation_energy_eV_per_atom": -2.517, "band_gap_eV": 4.08, "least_direct_gap_eV": 4.12, "magnetic_order": "none"}, "structure": {"cell": {"a": 10.255, "b": 9.239, "c": 7.016, "beta": 107.21}, "sites": [["Mg", "4g", 0, 0.1787, 0], ["Mg", "4i", 0.2007, 0, 0.3578], ["Mo", "4h", 0, 0.2498, 0.5], ["Mo", "4i", 0.27, 0, 0.9061], ["O", "4i", 0.1402, 0, 0.0397], ["O", "4i", 0.2, 0, 0.6455], ["O", "8j", 0.0419, 0.1525, 0.3035], ["O", "8j", 0.1341, 0.3435, 0.0268], ["O", "8j", 0.1422, 0.3559, 0.6096]], "relaxed_in": "SCAN", "starting_structure": "a measured one from the Crystallography Open Database", "before_relaxation": {"space_group": "C2/m", "cell": {"a": 10.157, "b": 9.246, "c": 7.03, "beta": 105.9}, "sites": [["Mg", "4g", 0, 0.1766, 0], ["Mg", "4i", 0.1986, 0, 0.3593], ["Mo", "4h", 0, 0.2534, 0.5], ["Mo", "4i", 0.2712, 0, 0.9047], ["O", "4i", 0.1393, 0, 0.0383], ["O", "4i", 0.2003, 0, 0.6318], ["O", "8j", 0.0387, 0.1513, 0.3036], ["O", "8j", 0.1309, 0.3482, 0.0225], ["O", "8j", 0.1342, 0.3573, 0.6113]]}}, "measured": ["Measured at 293 K: a = 10.157 Å, b = 9.246 Å, c = 7.030 Å and β = 105.90° (Gemmi et al., Journal of Applied Crystallography, 2015; COD 2300504). The relaxed volume is the same. In the measured cell, the relaxed fractional coordinates put every atom within 0.10 Å of its measured place."], "notes_on_the_results": {"notes": ["Relaxed MgMoO₄: space group C2/m, 24 atoms in the primitive cell, 13.23 Å³ per atom, 3.85 g/cm³", "Neighbours: Mg1 and Mg2 have 6 O at 2.02 to 2.15 Å [MgO₆ octahedron, angles 80 to 99°]. Mo1 and Mo2 have 4 O at 1.73 to 1.84 Å [MoO₄ tetrahedron, angles 105 to 120°]. O1 has 1 Mo at 1.84 Å and 3 Mg (1 at 2.13 and 2 at 2.15 Å). O2, O4 and O5 have 1 Mo at 1.73 to 1.76 Å and 1 Mg at 2.02 to 2.05 Å. O3 has 1 Mo at 1.80 Å and 2 Mg at 2.06 and 2.10 Å. The shortest Mg–Mg distance is 3.20 Å and Mg–Mo 3.43 Å.", "Formation energy: −2.517 eV per atom, from hcp Mg (space group P6_3/mmc), bcc Mo (space group Im-3m) and O₂ molecules.", "Magnetism: no moments survive from a start with parallel spins.", "Band gap (SCAN): 4.08 eV, indirect, from the zone-boundary point k = (1, 0, 0) to Γ. The least direct gap is 4.12 eV, at Γ. Here k is in the reciprocal axes of the conventional cell."]}, "run_times": {"this_calculation": ["VASP, SCAN single point (24 atoms, 18 k-points, spin-polarised, light settings): 9.9 min on 4 vCPUs (AMD EPYC).", "VASP, SCAN single point (24 atoms, 75 k-points): 5.6 min on 16 vCPUs (AMD EPYC).", "The learned potential PET-OMat, finite-difference Hessian to precondition DFT's relaxation (24 atoms): 16 s on 4 vCPUs (Intel Xeon).", "VASP, SCAN relaxation (24 atoms, 18 k-points, 4 steps): 8.8 min on 16 vCPUs (AMD EPYC).", "VASP, SCAN single point with band energies (24 atoms, 36 k-points, bands at 131 k-points): 24 min on 16 vCPUs (AMD EPYC).", "Together these used 11 vCPU-hours."]}}